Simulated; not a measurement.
{"formula": "AcNpO4", "space_group": "C2/c", "property": "magnetic ordering temperature, exchange couplings and magnons", "method": {"name": "r²SCAN+U (U = 1 eV on Np) fit to collinear orders' energies, with a classical Monte Carlo", "program": "The DFT code and UppASD 6.0.2", "known_error": "Our tests had too few crystals with such spins to give its error."}, "notes": ["These values belong to the calculated collinear order, which may well not be the real one, and another order would have others.", "The couplings are from the energies of collinear orders, with the relaxed crystal held. 19 runs were made, in cells of up to 24 atoms. The k-meshes have 24 to 48 points.", "The Curie–Weiss temperature is much rougher than an ordering temperature, and can have the wrong sign where couplings compete.", "With the same couplings, quantum spins S would have mean-field and Curie–Weiss temperatures (S + 1)/S times as large as these classical ones.", "With a U the couplings and magnons may still be too strong. Classical spins order too low, which can hide that in the temperature.", "The remaining notes are on the crystal's structure and ground state.", "The ground state's moments on neptunium are the spins alone, without the orbital moments that spin–orbit coupling brings. The real moments on neptunium, and their order, may be quite different, or they may vanish.", "r²SCAN+U can choose the wrong magnetic order, or give one to a crystal that really has none."], "caution": "The crystal's structure or ground state is in some doubt; see the notes after the results.", "values": {"curie_temperature_K": null}, "structure": {"cell": {"a": 7.587, "b": 11.463, "c": 5.632, "beta": 129.58}, "sites": [["Ac", "4e", 0, 0.1305, 0.25], ["Np", "4e", 0, 0.6041, 0.25], ["O", "8f", 0.1675, 0.2759, 0.6887], ["O", "8f", 0.2192, 0.4844, 0.2461]], "relaxed_in": "r²SCAN+U (U = 1 eV on Np)", "starting_structure": "a calculated one from the Open Quantum Materials Database"}, "ground_state": {"method": "r²SCAN+U", "program": "dft", "energy_above_hull_meV_per_atom": 36, "magnetic_order": "ferromagnetic", "kind_of_order_is_decided_in_this_method": false}, "notes_on_the_results": {"notes": ["Because of the f moments of Np, none of the figures below is given as a value.", "They are fitted to E = −Σ J e·e over pairs of unit vectors, so a positive J favours parallel spins. There are 8 couplings, out to 7.2 Å, which take in those of longer bonds. Of the couplings, 2 are too small to tell from none, and taken as none. The fit misses the energies by 0.02 meV per spin, where those energies span 6.2 meV per spin. The spins are Np 2.0 μB, by the orders' net moments. Spin–orbit coupling is left out, and the functional describes the f moments of Np badly, so what follows may be far from the truth.", "The chief couplings in meV, each with the first atom's number of such neighbours: Np–Np +2.91 (2 at 3.69 Å), +0.07 (2 at 4.46 Å), +0.04 (2 at 6.63 Å), +0.04 (4 at 6.87 Å), −0.02 (2 at 6.87 Å), +0.02 (4 at 7.19 Å).", "All of one atom's couplings add up to: Np +6.25 meV.", "In the model this order is stable against every small turn, so no spiral, canting or other order lies lower.", "In a classical Monte Carlo (UppASD) it orders at 8.5 K, against 24 K in mean field. The Curie–Weiss temperature is +24 K for these classical spins.", "Magnons, by UppASD's linear spin-wave theory without anisotropy: their band is 12 meV wide, and the stiffness D of ħω = Dq² is 7.4 meV Å², the geometric mean of three principal values that run from 3.0 to 24. That is an exchange stiffness A of 0.06 pJ/m.", "The remaining notes are on the crystal's structure and ground state.", "The crystal lies 36 meV per atom above another structure of this formula, one from our own calculations in space group C2/c too but with its atoms arranged differently.", "The magnetic order is undecided, since the lowest states are too close to rank with confidence.", "The gap depends on the order: in r²SCAN+U and on the same k-points, another state, with opposed spins and no net moment, has a gap that is 0.11 eV wider."]}, "run_times": {"this_property": ["r²SCAN+U single point, 10 runs (spin-polarised): from 83 s (12 atoms, 48 k-points) to 5.3 min (24 atoms, 24 k-points) on 4 vCPUs (Intel Xeon), summing to 32 min.", "r²SCAN+U single point, 9 runs (24 atoms, 24 k-points, spin-polarised): 38 s to 1.8 min each on 16 vCPUs (Intel Xeon), summing to 9.2 min.", "UppASD, classical Heisenberg Monte Carlo temperature scan with the model's ground state and spin waves (2 spins and 16 couplings per cell, supercells of some thousands of spins): 16 s on 16 vCPUs (Intel Xeon).", "Together these used 4.7 vCPU-hours."]}}